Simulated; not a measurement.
{"formula": "La2Ir4SnSb3", "space_group": "P-4m2", "property": "electric field gradients and quadrupole couplings", "method": {"name": "r²SCAN", "program": "dft", "known_error": "These runs use's own PAW data, which differ from the ground state's."}, "notes": ["The gradients are for atoms at rest. Vzz is the tensor's principal value of largest size. A coupling is the size of eQVzz/h, for the isotope's tabulated quadrupole moment Q (Stone, IAEA, INDC(NDS)-0833, 2021). A site's number counts its element's sites in the structure's order.", "Spin–orbit coupling is left out, which can move the gradients at and beside Ir, Sn and Sb. In our tests it moved some heavy elements' by next to nothing, and Bi's in Bi₂Se₃ by over half."], "caution": "Some of these results are doubtful; see the notes after them.", "structure": {"cell": {"a": 4.475, "c": 10.852}, "sites": [["La", "2g", 0, 0.5, 0.2478], ["Ir", "1a", 0, 0, 0], ["Ir", "1b", 0.5, 0.5, 0], ["Ir", "2g", 0, 0.5, 0.6287], ["Sn", "1c", 0.5, 0.5, 0.5], ["Sb", "1d", 0, 0, 0.5], ["Sb", "2g", 0, 0.5, 0.8656]], "relaxed_in": "r²SCAN", "starting_structure": "a calculated one from the Alexandria database"}, "values": {"sites": {"La": {"Vzz_1e21_V_per_m2": 4.62, "asymmetry": 0.53, "isotope": "139La", "quadrupole_coupling_size_MHz": 23.0, "highest_NQR_line_MHz": 4.78}, "Ir1": {"Vzz_1e21_V_per_m2": -17.6, "asymmetry": 0.0, "Vzz_axis": "along c", "isotope": "191Ir", "quadrupole_coupling_size_MHz": 347, "highest_NQR_line_MHz": 173}, "Ir2": {"Vzz_1e21_V_per_m2": -17.3, "asymmetry": 0.0, "Vzz_axis": "along c", "isotope": "191Ir", "quadrupole_coupling_size_MHz": 340, "highest_NQR_line_MHz": 170}, "Ir3": {"Vzz_1e21_V_per_m2": -2.45, "asymmetry": 0.22, "Vzz_axis": "along c (towards a neighbouring Sb)", "isotope": "191Ir", "quadrupole_coupling_size_MHz": 48.3, "highest_NQR_line_MHz": 24.3}, "Sn": {"Vzz_1e21_V_per_m2": -11.2, "asymmetry": 0.0}, "Sb1": {"Vzz_1e21_V_per_m2": -9.23, "asymmetry": 0.0, "isotope": "121Sb", "quadrupole_coupling_size_MHz": 121, "highest_NQR_line_MHz": 36.4}, "Sb2": {"Vzz_1e21_V_per_m2": -5.45, "asymmetry": 0.12, "isotope": "121Sb", "quadrupole_coupling_size_MHz": 71.5, "highest_NQR_line_MHz": 21.4}}}, "ground_state": {"method": "r²SCAN", "program": "dft", "energy_above_hull_meV_per_atom": 12, "magnetic_order": "none"}, "notes_on_the_results": {"notes": ["By Löwdin's projections in the DFT code, Ir1's d orbitals hold 8.19 electrons, and dxy + dx²−y² − (dxz + dyz)/2 − dz² is −0.14, with z along the axis of Vzz; Ir2's d orbitals hold 8.19 electrons, and dxy + dx²−y² − (dxz + dyz)/2 − dz² is −0.14, with z along the axis of Vzz; Ir3's d orbitals hold 8.27 electrons, and dxy + dx²−y² − (dxz + dyz)/2 − dz² is −0.06, with z along the axis of Vzz. These counts move charge from anions to cations, so they compare only between sites with like neighbours, and to about 0.03 electron. A positive imbalance makes Vzz more positive, but uneven p orbitals, which aren't counted, often outweigh it.", "The gradient at Ir1, Ir2 and Ir3 is less sure than the known error says.", "At La, Sn, Sb1 and Sb2, a coarser mesh of k-points may change the gradient by up to a quarter, or by 0.04 × 10²¹ V/m² where it is small."]}, "run_times": {"this_property": ["r²SCAN single point with electric field gradients (10 atoms, 1,960 k-points): 2.5 min on 4 vCPUs (Intel Xeon).", "r²SCAN single point with electric field gradients on a coarser k-mesh as a check (10 atoms, 784 k-points): 80 s on 4 vCPUs (Intel Xeon).", "r²SCAN single point (10 atoms, 384 k-points): 47 s on 4 vCPUs (AMD EPYC).", "Together these used 18 vCPU-minutes."]}}